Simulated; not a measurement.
{"formula": "RuTa3Se8", "space_group": "Imm2", "property": "relaxed structure and formation energy", "method": {"name": "r²SCAN+rVV10", "program": "dft", "known_error": "On layered crystals in our tests, it missed measured formation enthalpies by 0.08 eV per atom and volumes by 1.9% on average. Its competing phases and elements may have used any of our builds. Put on one zero, their energies agreed within 0.13 meV per atom in nine of ten, but about one magnetic run in fifty ended in another state."}, "notes": ["The values with spin–orbit coupling rest on a further run, with no atom moved and the spins started along c. All the others leave it out.", "The hull is built from a list of measured and predicted phases of these elements, in the same method. Most of those were relaxed by a learned potential and then loosely by DFT, which in a few left the potential's cell as it was.", "In our tests the cohesive energies of 22 transition metals missed by 0.4 eV per atom on average, and a compound carries its elements' errors in proportion.", "The states at the Fermi level are averaged over about 0.1 eV.", "A label such as Ta1 counts that element's sites, in the structure's order.", "The formation energy is relative to hcp Ru, bcc Ta and trigonal Se.", "Our list of phases has no other structure of this formula, so none was compared.", "The magnetic orders were compared without spin–orbit coupling, which is strong on Ta, and can change which is lowest.", "r²SCAN+rVV10 can give a metal moments that are too large, or that the real one lacks, and can choose the wrong order."], "values": {"formation_energy_eV_per_atom": -0.817, "energy_above_hull_meV_per_atom": 24, "cohesive_energy_eV_per_atom": 5.26, "band_gap_eV": 0.0, "states_at_fermi_level_per_eV_per_atom": 0.3, "unenhanced_sommerfeld_coefficient_mJ_per_K2_per_mol_of_atoms": 0.7, "density_g_per_cm3": 8.17, "volume_Å3_per_atom": 21.62, "magnetic_order": "antiferromagnetic", "kind_of_order_is_decided_in_this_method": true, "net_moment_μB_per_formula_unit": 0.0, "formation_energy_with_spin_orbit_eV_per_atom": -0.815, "band_gap_with_spin_orbit_eV": 0.0, "states_at_fermi_level_with_spin_orbit_per_eV_per_atom": 0.21, "dimensions_of_bonding": 2, "is_polar": true, "nearest_neighbours_Å": {"Ru–Se": 2.51, "Ta–Se": 2.56}, "neighbours": {"Ru": "6 Se at 2.51 Å, 4 Ta (2 at 3.34 and 2 at 3.46 Å) and 2 Ru at 3.46 Å [RuSe₆ trigonal prism]", "Ta1": "6 Se (2 at 2.56 and 4 at 2.58 Å), 4 Ru (2 at 3.34 and 2 at 3.46 Å) and 2 Ta at 3.46 Å [TaSe₆ trigonal prism]", "Ta2": "6 Se (1 at 2.57, 3 at 2.59 and 2 at 2.60 Å) and 6 Ta (4 at 3.40 and 2 at 3.46 Å) [TaSe₆ trigonal prism]", "Se1": "1 Ru at 2.51 Å and 2 Ta at 2.58 Å", "Se2 and Se3": "3 Ta at 2.57 to 2.60 Å", "Se4": "2 Ru at 2.51 Å and 1 Ta at 2.56 Å"}, "lowest_mixture_of_other_formulas": [{"formula": "TaSe2", "space_group": "P6_3/mmc", "share_of_atoms": 0.75, "formation_energy_eV_per_atom": -0.938, "structure_is_from": "the Materials Project"}, {"formula": "RuSe2", "space_group": "Pa-3", "share_of_atoms": 0.25, "formation_energy_eV_per_atom": -0.55, "structure_is_from": "the Materials Project"}], "energy_above_that_mixture_meV_per_atom": 24}, "structure": {"cell": {"a": 3.459, "b": 25.609, "c": 5.857}, "sites": [["Ru", "2a", 0, 0, 0], ["Ta", "2b", 0, 0.5, 0.0115], ["Ta", "4d", 0, 0.2503, 0.993], ["Se", "4d", 0, 0.0647, 0.6769], ["Se", "4d", 0, 0.1842, 0.3269], ["Se", "4d", 0, 0.3148, 0.3286], ["Se", "4d", 0, 0.4394, 0.663]], "relaxed_in": "r²SCAN+rVV10", "before_relaxation": {"source": "a calculated one, made by putting other elements into a structure from the Materials Project or the Crystallography Open Database and relaxing it with the learned potential PET-OMat", "space_group": "Imm2", "cell": {"a": 3.485, "b": 28.997, "c": 5.899}, "sites": [["Ru", "2a", 0, 0, 0], ["Ta", "2b", 0, 0.5, 0.0002], ["Ta", "4d", 0, 0.25, 0.9467], ["Se", "4d", 0, 0.057, 0.671], ["Se", "4d", 0, 0.1918, 0.2818], ["Se", "4d", 0, 0.308, 0.2817], ["Se", "4d", 0, 0.4455, 0.6553]]}}, "notes_on_the_results": {"notes": ["DFT reaches this structure both by itself and after a learned potential has taken the relaxation's first steps. No distortion of lower symmetry was looked for, except any that an order of spins or orbitals brings, so the crystal may be unstable against one.", "Through its 6 Se, Ru shares edges with 2 Ru and 4 Ta. Through its 6 Se, Ta1 shares edges with 4 Ru and 2 Ta. Through its 6 Se, Ta2 shares edges with 6 Ta.", "The strongest bonds, judged by their lengths, form layers, and the shortest contact between those is Se–Se at 3.65 Å."]}, "run_times": {"relaxation_and_ground_state": ["The learned potential PET-MAD, first guess at the structure, which DFT may not use (12 atoms): 13 s on 4 vCPUs (AMD EPYC).", "r²SCAN+rVV10 single point, 14 runs: from 12 s (12 atoms, 120 k-points, light settings) to 3.7 min (24 atoms, 60 k-points, spin-polarised, light settings) on 4 vCPUs, summing to 22 min.", "r²SCAN+rVV10 single point, 2 runs (24 atoms, 60 k-points, spin-polarised, light settings): 24 to 32 s each on 16 vCPUs.", "r²SCAN+rVV10 relaxation, 3 runs (12 atoms, spin-polarised): from 83 s (64 k-points, 2 steps) to 20 min (240 k-points, 8 steps) on 4 vCPUs, summing to 24 min.", "r²SCAN+rVV10 relaxation, 3 runs (spin-polarised): from 49 s (12 atoms, 392 k-points, 4 steps) to 2.4 min (24 atoms, 196 k-points, 6 steps) on 16 vCPUs, summing to 4.4 min.", "r²SCAN+rVV10 single point, 3 runs (24 atoms, 60 k-points, spin-polarised, light settings): 3.0 to 7.0 min each on 4 vCPUs, summing to 14 min.", "r²SCAN+rVV10 single point with band energies (24 atoms, 196 k-points, bands at 138 k-points, spin-polarised): 4.5 min on 16 vCPUs (Intel Xeon 6975P-C).", "r²SCAN+rVV10 single point with density of states (24 atoms, 45 k-points, 360-point k-mesh for the density of states, spin-polarised): 1.7 min on 16 vCPUs (AMD EPYC).", "r²SCAN+rVV10+SOC single point with density of states (24 atoms, 45 k-points, 360-point k-mesh for the density of states): 10 s on one H100 GPU.", "Together these used 7.1 vCPU-hours and 10 s of an H100."]}}